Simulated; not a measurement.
{"series": "One C atom in each repeat of the asymmetric 64° boundary (8 -9 1 12)/(3 2 -5 -18) of Ru (hcp)", "what_changes": "its site, of which the three lowest are chosen and the rest sampled", "about": "These values are gathered from the members' own records, and the series may have further members that aren't given here. A pair of members is compared in the methods that have both. The methods disagree on it if two put it in opposite orders, each by more than any stated margin, and it's otherwise too close to tell if one is within that margin. Signs are counted likewise. A percentage is null where the mean size is within the margin. Agreement between methods doesn't show that they're right.", "quantities": [{"quantity": "the added specific resistance at 300 K, in fΩ m²", "methods_and_checks": ["Plane-wave DFT, of one flat boundary in a small repeat, which r²SCAN relaxed from learned potentials' proposals. Clean, it has about 0.69 fΩ m² in r²SCAN. A resistance is from the Landauer transmission, and leaves out the perfect crystals' ballistic one. We found no usable measurement of what a known amount of an impurity adds to a boundary's resistance. On elemental metals' clean boundaries this method missed its lab check, as in earlier studies, since real polycrystals resisted up to several times as much. These energies haven't been compared with measurements."], "members": [{"member": "number 1 of a learned potential's 106 sites", "r²SCAN": 0.016, "PBEsol": 0.018, "LAK": 0.015}, {"member": "number 2 of a learned potential's 106 sites", "r²SCAN": 0.019, "PBEsol": 0.02, "LAK": 0.019}, {"member": "number 3 of a learned potential's 106 sites", "r²SCAN": -0.01, "PBEsol": -0.01, "LAK": -0.01}, {"member": "number 9 of a learned potential's 106 sites", "r²SCAN": -0.009, "PBEsol": -0.01, "LAK": -0.008}, {"member": "number 21 of a learned potential's 106 sites", "r²SCAN": -0.001, "PBEsol": -0.001, "LAK": -0.002}, {"member": "number 32 of a learned potential's 106 sites", "r²SCAN": 0.021, "PBEsol": 0.022, "LAK": 0.02}, {"member": "number 44 of a learned potential's 106 sites", "r²SCAN": 0.035, "PBEsol": 0.035, "LAK": 0.036}, {"member": "number 55 of a learned potential's 106 sites", "r²SCAN": 0.02, "PBEsol": 0.019, "LAK": 0.021}, {"member": "number 66 of a learned potential's 106 sites", "r²SCAN": -0.017, "PBEsol": -0.017, "LAK": -0.015}, {"member": "number 78 of a learned potential's 106 sites", "note": "The guest moved by 1.0 Å from the potential's site, and may now be at another of this series.", "r²SCAN": 0.056, "PBEsol": 0.057, "LAK": 0.056}, {"member": "number 89 of a learned potential's 106 sites", "r²SCAN": 0.061, "PBEsol": 0.061, "LAK": 0.061}, {"member": "number 101 of a learned potential's 106 sites", "r²SCAN": 0.061, "PBEsol": 0.06, "LAK": 0.062}], "agreement": {"margin": 0.01, "all methods": {"on_each_member's_sign": {"agree": 9, "disagree": 0, "too_close_to_tell": 3}, "on_each_pair's_order": {"agree": 52, "disagree": 0, "too_close_to_tell": 14}}, "PBEsol against r²SCAN": {"on_each_member's_sign": {"agree": 9, "disagree": 0, "too_close_to_tell": 3}, "on_each_pair's_order": {"agree": 52, "disagree": 0, "too_close_to_tell": 14}, "mean_difference": 0.000167, "mean_absolute_difference_as_percent_of_the_mean_size": 2.5, "mean_absolute_difference_in_changes_between_members_as_percent_of_their_mean_size": 3.3}, "LAK against r²SCAN": {"on_each_member's_sign": {"agree": 9, "disagree": 0, "too_close_to_tell": 3}, "on_each_pair's_order": {"agree": 52, "disagree": 0, "too_close_to_tell": 14}, "mean_difference": 0.00025, "mean_absolute_difference_as_percent_of_the_mean_size": 2.8, "mean_absolute_difference_in_changes_between_members_as_percent_of_their_mean_size": 3.4}}}, {"quantity": "the segregation energy from the bulk, in eV for each guest, which favours the boundary if negative", "methods_and_checks": ["Plane-wave DFT, of one flat boundary in a small repeat, which r²SCAN relaxed from learned potentials' proposals. Clean, it has about 0.69 fΩ m² in r²SCAN. A resistance is from the Landauer transmission, and leaves out the perfect crystals' ballistic one. We found no usable measurement of what a known amount of an impurity adds to a boundary's resistance. On elemental metals' clean boundaries this method missed its lab check, as in earlier studies, since real polycrystals resisted up to several times as much. These energies haven't been compared with measurements."], "members": [{"member": "number 1 of a learned potential's 106 sites", "r²SCAN": -1.63, "PBEsol": -1.72, "RPBE": -1.41}, {"member": "number 2 of a learned potential's 106 sites", "r²SCAN": -1.48, "PBEsol": -1.57, "RPBE": -1.28}, {"member": "number 3 of a learned potential's 106 sites", "r²SCAN": -1.63, "PBEsol": -1.62, "RPBE": -1.41}, {"member": "number 9 of a learned potential's 106 sites", "r²SCAN": -1.44, "PBEsol": -1.39, "RPBE": -1.25}, {"member": "number 21 of a learned potential's 106 sites", "r²SCAN": -0.95, "PBEsol": -1.0, "RPBE": -0.82}, {"member": "number 32 of a learned potential's 106 sites", "r²SCAN": -0.95, "PBEsol": -0.97, "RPBE": -0.83}, {"member": "number 44 of a learned potential's 106 sites", "r²SCAN": -0.73, "PBEsol": -0.74, "RPBE": -0.6}, {"member": "number 55 of a learned potential's 106 sites", "r²SCAN": -0.75, "PBEsol": -0.68, "RPBE": -0.65}, {"member": "number 66 of a learned potential's 106 sites", "r²SCAN": -0.63, "PBEsol": -0.54, "RPBE": -0.48}, {"member": "number 78 of a learned potential's 106 sites", "note": "The guest moved by 1.0 Å from the potential's site, and may now be at another of this series.", "r²SCAN": -0.72, "PBEsol": -0.64, "RPBE": -0.56}, {"member": "number 89 of a learned potential's 106 sites", "r²SCAN": 0.34, "PBEsol": 0.46, "RPBE": 0.37}, {"member": "number 101 of a learned potential's 106 sites", "r²SCAN": 0.72, "PBEsol": 0.83, "RPBE": 0.72}], "agreement": {"margin": 0.1, "all methods": {"on_each_member's_sign": {"agree": 12, "disagree": 0}, "on_each_pair's_order": {"agree": 57, "disagree": 0, "too_close_to_tell": 9}}, "PBEsol against r²SCAN": {"on_each_member's_sign": {"agree": 12, "disagree": 0}, "on_each_pair's_order": {"agree": 57, "disagree": 0, "too_close_to_tell": 9}, "mean_difference": 0.0225, "mean_absolute_difference_as_percent_of_the_mean_size": 6.6, "mean_absolute_difference_in_changes_between_members_as_percent_of_their_mean_size": 10.9}, "RPBE against r²SCAN": {"on_each_member's_sign": {"agree": 12, "disagree": 0}, "on_each_pair's_order": {"agree": 58, "disagree": 0, "too_close_to_tell": 8}, "mean_difference": 0.137, "mean_absolute_difference_as_percent_of_the_mean_size": 13.8, "mean_absolute_difference_in_changes_between_members_as_percent_of_their_mean_size": 9.8}}}]}